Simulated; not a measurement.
{"formula": "SrCaMnRuO6", "space_group": "P2_1", "property": "magnetic moments under pressure", "method": {"name": "r²SCAN+U (U = 1.7 eV on Mn), from cells of slightly less and more volume with the shape and atoms relaxed, at 0 K", "program": "dft", "known_error": "In our tests of r²SCAN on three strongly magnetic metals, the net moment's fall with pressure was within 12% of the measured one in two of them, but three times too small in YFe₂, and in 29 crystals whose d ln m/d ln V was 1 or more, another meta-GGA found no magnetic order in half, and typically differed by a factor of two in the rest."}, "notes": ["The remaining notes are on the crystal's structure and ground state.", "r²SCAN+U can choose the wrong magnetic order, or give one to a crystal that really has none."], "caution": "Some of these results are doubtful; see the notes after them.", "values": {"log_moment_slope_with_log_volume": 0.82, "hydrostatic_bulk_modulus_GPa": 149}, "structure": {"cell": {"a": 5.506, "b": 5.547, "c": 7.593, "beta": 90.4}, "sites": [["Sr", "2a", 0.2451, 0, 0.0001], ["Ca", "2a", 0.2582, 0.0729, 0.4997], ["Mn", "2a", 0.2481, 0.5308, 0.7462], ["Ru", "2a", 0.2483, 0.5302, 0.2548], ["O", "2a", 0.0278, 0.2425, 0.7801], ["O", "2a", 0.0401, 0.2506, 0.2209], ["O", "2a", 0.1685, 0.5085, 0.5043], ["O", "2a", 0.3104, 0.5381, 0.9966], ["O", "2a", 0.461, 0.8085, 0.2966], ["O", "2a", 0.4704, 0.8179, 0.704]], "relaxed_in": "r²SCAN+U (U = 1.7 eV on Mn)", "starting_structure": "a calculated one from the Materials Project"}, "ground_state": {"method": "r²SCAN+U", "program": "dft", "energy_above_hull_meV_per_atom": 19, "magnetic_order": "ferrimagnetic"}, "notes_on_the_results": {"notes": ["With 2% less and more volume (steps of 0.02 in ln V), and the shape and atoms relaxed, in the same magnetic order, the pressure changes by +3.07 and −2.89 GPa, which is a bulk modulus of 149 GPa. Each 1% of volume changes a by 0.41%, b by 0.45% and c by 0.14%, and the angles too.", "The integral of the spin density's size, which is 0.66 μB per atom, changes by −1.81% when squeezed and by +1.46% when stretched, so d ln m/d ln V is 0.82. The net moment doesn't change.", "Its elastic constants didn't settle whether the structure is mechanically stable, and these results are for it with its symmetry kept.", "The remaining notes are on the crystal's structure and ground state.", "The crystal comes out as a metal with its U, which suits insulators: a U favours moments, and an order of charges or orbitals that would open a gap can be missed.", "The ground state leaves out spin–orbit coupling, which is strong on Ru, and can change or remove the moments, and with them the order and any gap."]}, "run_times": {"this_property": ["r²SCAN+U relaxation in a fixed cell, 9 runs (20 atoms, 378 k-points, spin-polarised): from 95 s (2 steps) to 3.0 min (6 steps) on 16 vCPUs (AMD EPYC), summing to 22 min."]}}